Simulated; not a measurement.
{"material": "amorphous ZrO₂", "defect": "W in place of Zr", "method": "These results are calculated by density functional theory, in the hybrid HSE06 unless a key names another functional. The film is modelled by 6 periodic cells, with no surface, which were chosen from 12 for a low energy and a wide gap. First the learned potential PET-MAD-S 1.6 quenched them from the melt at about 70 K/ps, with springs to keep hot anions from pairing. r²SCAN then aged each by keeping whichever of over 100 local disturbances lowered it, and r²SCAN+rVV10 relaxed it to zero stress. Plain r²SCAN then relaxed its atoms once more. Each site is a random Zr atom of a cell. The film only relaxes about the defect, and isn't melted or annealed with it, so an impurity that was there during growth may be bonded otherwise. Our plane-wave PAW DFT code relaxed each charge at fixed volume and spin, first in r²SCAN (500 eV) from distorted starts and from the neighbouring charges' structures, and then in HSE06 (450 eV) from the best of those, at Γ. Spin–orbit coupling and zero-point motion are left out. Charged cells have Kumagai and Oba's correction, and vertical levels that of Gake et al., both in our own code, with the film's dielectric constants from perturbation theory in r²SCAN, at Γ in one to three of its cells.", "known_error": "In our tests, mostly on vacancies, H and main-group guests in oxides and nitrides, a site's thermodynamic level in HSE06 moved by 0.05 eV in VASP at the same structures (root mean square), by 0.2 in a cell four times as large, and by 0.2 with 60% more starts, which moved a mean of six sites by 0.1. Most hardly moved, and a few by 1 eV or more. Those starts moved HSE06's vertical levels by 0.4 eV, and formation energies in both HSE06 and r²SCAN by 0.2, apart from two sites in Si₃N₄. Where we compared them, HSE06's gaps of such cells lay from about 1.5 eV under measured ones (SiO₂ and AlN) to about 1 over (Nb₂O₅), so whether a level near an edge is in a real film's gap isn't settled.", "check_against_measurements": "In HSE06, eleven vertical levels in amorphous oxides were 0.9 eV from measured absorption, photoemission and detrapping energies (root mean square), which misses our bar of 0.6, though an absorption also has the attraction that these leave out. The error in a change was 1.2 eV, against 2.1 for predicting none. HSE06's thermodynamic levels in two silicate glasses failed against redox potentials in melts: under 80% of pairs were in order, and changes were worse than predicting none. A melt compensates each charge and these cells don't, and the errors follow the defect's charge, by about 1 eV for each unit.", "definitions": "A level is the Fermi level at which two relaxed charges are equal in energy, whatever barrier lies between them. A vertical level keeps the atoms of its first charge, and has no attraction between electron and hole. Each method's edges are its own highest filled and lowest empty levels of the same cell with nothing added. They can be tail states, and they and the film's own traps can lie on the miscoordinated atoms that a fast quench leaves. U is the level at which a charge gains an electron less that at which it loses one. It is given only at sites where every carrier is on or beside the defect, and the spin on the W changes in both steps with no bond between anions made or broken, so its mean needn't be the difference of the mean levels. A carrier counts as spread if under about half of it lies in a sphere of 15 atoms' volume. So small a cell can't hold a shallow, hydrogen-like state. A state with no unpaired electron is spin-restricted. Each method has its own state of each charge, which is the lowest that it found, except that one with a spread carrier has to be 0.7 eV lower to count, and one with a carrier trapped elsewhere 0.5 eV. Charges that weren't tried can be lower, as the film itself can trap further carriers. A bond is any contact within 0.45 Å of the covalent radii's sum that no third atom bridges at over 80°. Formation energies have the Fermi level at the method's own valence edge, and exchange atoms with bcc W and ω-Zr. They leave out what the glass itself gained, where undoing the defect shows a gain. If the W held all the change, its formal valence would be the charge plus 4. An atom's spin or share is that in its Voronoi cell.", "charges_tried": ["+2", "+1", "0", "−1"], "site": "5 of 6", "place_angstrom": [3.07, 7.94, 0.08], "bonds_of_the_Zr_that_was_there_in_r2scan": "O at 2.00, O at 2.04, O at 2.12, O at 2.13, O at 2.15, O at 2.19 Å", "the_host_cells_atoms_by_number_of_bonds_in_r2scan": {"O": {"2": 2, "3": 42, "4": 27, "5": 1}, "Zr": {"5": 1, "6": 13, "7": 16, "8": 6}}, "structure_before_relaxing_made_from_the_r2scan_host": {"lattice_angstrom": [[11.204, 0.225, 0.148], [0.222, 10.818, -0.21], [0.147, -0.21, 11.094]], "positions_angstrom": {"O1": [10.89, 10.2, 6.5], "O2": [0.36, 4.47, 8.98], "O3": [2.7, 1.7, 4.26], "O4": [1.97, 10.28, 7.81], "O5": [10.08, 2.82, 10.54], "O6": [5.48, 2.83, 4.78], "O7": [5.04, 0.45, 3.21], "O8": [6.17, 8.89, 4.09], "O9": [1.92, 9.09, 10.5], "O10": [4.14, 3.15, 9.76], "O11": [0.84, 1.11, 2.37], "O12": [7.77, 1.85, 2.73], "O13": [2.63, 1.55, 0.39], "O14": [1.19, 3.8, 0.32], "O15": [4.67, 7.08, 9.78], "O16": [3.24, 2.9, 6.46], "O17": [1.28, 7.68, 4.29], "O18": [2.52, 5.21, 7.84], "O19": [7.47, 0.06, 6.06], "O20": [2.7, 5.44, 1.47], "O21": [10.28, 1.81, 4.56], "O22": [6.87, 7.38, 0.7], "O23": [0.3, 4.13, 6.04], "O24": [10.19, 2.56, 7.76], "O25": [10.8, 9.93, 1.43], "O26": [4.38, 7.54, 1.71], "O27": [7.12, 6.85, 3.22], "O28": [11.03, 7.25, 10.78], "O29": [4.79, 0.23, 5.97], "O30": [9.69, 4.94, 4.52], "O31": [9.7, 10.87, 9.05], "O32": [9.7, 5.46, 0.85], "O33": [10.07, 2.91, 2.05], "O34": [9.14, 7.84, 1.9], "O35": [2.51, 10.11, 5.38], "O36": [2.15, 5.13, 4.26], "O37": [9.0, 8.88, 10.55], "O38": [9.23, 0.97, 0.76], "O39": [6.36, 2.26, 7.9], "O40": [8.51, 8.19, 6.68], "O41": [6.8, 10.05, 9.03], "O42": [8.43, 10.26, 3.4], "O43": [9.81, 7.74, 4.38], "O44": [4.18, 0.34, 8.48], "O45": [7.2, 5.64, 5.64], "O46": [0.42, 6.78, 6.59], "O47": [3.89, 7.79, 4.62], "O48": [4.35, 9.53, 10.66], "O49": [1.83, 1.82, 8.64], "O50": [10.95, 10.18, 3.94], "O51": [1.6, 7.66, 1.62], "O52": [2.91, 10.03, 2.82], "O53": [8.48, 4.42, 7.31], "O54": [7.82, 2.66, 5.45], "O55": [4.72, 5.53, 3.45], "O56": [4.66, 5.13, 5.95], "O57": [5.74, 7.42, 6.9], "O58": [7.32, 7.23, 9.29], "O59": [0.99, 1.46, 6.32], "O60": [2.79, 7.69, 7.61], "O61": [0.53, 0.34, 10.2], "O62": [7.14, 1.96, 10.75], "O63": [0.31, 8.46, 8.47], "O64": [6.81, 9.99, 0.74], "O65": [9.6, 6.25, 8.82], "O66": [7.54, 4.67, 2.09], "O67": [2.15, 6.25, 10.26], "O68": [5.98, 4.94, 8.21], "O69": [3.77, 3.03, 2.38], "O70": [11.19, 6.23, 2.79], "O71": [7.97, 4.44, 10.28], "O72": [5.27, 4.54, 0.44], "Zr73": [6.42, 3.89, 6.37], "Zr74": [6.74, 1.24, 4.27], "Zr75": [5.82, 5.89, 1.76], "Zr76": [6.13, 8.51, 10.31], "Zr77": [9.62, 4.12, 9.04], "Zr78": [8.42, 3.24, 0.89], "Zr79": [3.2, 1.03, 2.34], "Zr80": [0.26, 2.06, 0.53], "Zr81": [7.96, 0.06, 10.62], "Zr82": [11.11, 0.8, 8.26], "Zr83": [11.08, 8.49, 2.81], "Zr84": [0.84, 6.49, 8.65], "Zr85": [8.92, 6.85, 10.73], "Zr86": [10.99, 9.47, 10.43], "Zr87": [6.07, 3.49, 9.68], "Zr88": [9.68, 0.8, 2.75], "Zr89": [4.27, 6.28, 7.85], "Zr90": [3.67, 3.69, 4.51], "Zr91": [6.09, 0.3, 7.6], "Zr92": [0.67, 5.75, 0.69], "Zr93": [7.34, 8.83, 2.36], "Zr94": [0.93, 0.61, 4.47], "Zr95": [1.55, 3.49, 7.53], "Zr96": [9.26, 9.5, 5.44], "Zr97": [7.84, 6.55, 7.5], "Zr98": [3.29, 3.73, 0.51], "Zr99": [2.96, 0.88, 6.88], "Zr100": [2.69, -0.08, 9.9], "Zr101": [9.7, 3.31, 5.79], "Zr102": [1.42, 8.63, 6.53], "Zr103": [9.01, 5.92, 2.86], "Zr104": [5.75, 6.85, 4.9], "Zr105": [2.85, 6.77, 3.14], "Zr106": [4.32, 9.78, 4.24], "Zr107": [0.25, 5.83, 4.84], "W108": [3.07, 7.94, 0.08]}}, "gap_in_hse06_ev": 5.26, "gap_in_r2scan_ev": 4.09, "levels": [{"charges": "+2/+1", "above_valence_edge_in_hse06_ev": 3.19, "below_conduction_edge_in_hse06_ev": 2.07, "above_valence_edge_in_r2scan_ev": 2.57}, {"charges": "+1/0", "above_valence_edge_in_hse06_ev": 3.98, "below_conduction_edge_in_hse06_ev": 1.28, "above_valence_edge_in_r2scan_ev": 3.2}, {"charges": "0/−1", "above_valence_edge_in_hse06_ev": 4.38, "below_conduction_edge_in_hse06_ev": 0.88, "above_valence_edge_in_r2scan_ev": 3.51}], "vertical_levels": [{"from_charge": "+2", "to_charge": "+1", "above_valence_edge_in_hse06_ev": 4.2, "below_conduction_edge_in_hse06_ev": 1.06}, {"from_charge": "+1", "to_charge": "+2", "above_valence_edge_in_hse06_ev": 2.21, "below_conduction_edge_in_hse06_ev": 3.05}, {"from_charge": "+1", "to_charge": "0", "above_valence_edge_in_hse06_ev": 4.91, "below_conduction_edge_in_hse06_ev": 0.34}, {"from_charge": "0", "to_charge": "+1", "above_valence_edge_in_hse06_ev": 2.95, "below_conduction_edge_in_hse06_ev": 2.31}, {"from_charge": "−1", "to_charge": "0", "above_valence_edge_in_hse06_ev": 3.29, "below_conduction_edge_in_hse06_ev": 1.97}], "u_by_charge_in_hse06_ev": {"+1": 0.79, "0": 0.41}, "states_in_hse06": [{"charge": "+2", "unpaired_electrons": 0, "lowest_of_the_charges_tried_at_fermi_levels": "below 3.19 eV", "formation_energy_in_r2scan_ev": 0.14, "correction_included_in_hse06_ev": 0.31, "bonds_of_the_added_W": "O at 1.84, O at 1.85, O at 1.86, O at 1.95, O at 2.01, O at 2.08 Å", "unpaired_electrons_tried_in_either_method": [0], "starts": {"HSE06": 1, "r²SCAN": 7}, "largest_force_ev_per_angstrom": 0.024, "relaxed_positions_of_atoms_that_moved_over_0.15_angstrom": {"O15": [4.52, 7.1, 9.79], "O26": [4.19, 7.62, 1.38], "O47": [3.93, 7.8, 4.48], "O48": [4.27, 9.39, 10.6], "O51": [1.66, 7.67, 1.48], "O55": [4.76, 5.63, 3.33], "O60": [2.99, 7.78, 7.37], "O63": [0.45, 8.46, 8.52], "O67": [2.17, 6.44, 10.24], "Zr75": [5.98, 5.77, 1.74], "Zr84": [0.66, 6.45, 8.58], "Zr89": [4.23, 6.25, 7.7]}}, {"charge": "+1", "unpaired_electrons": 1, "carriers": "on or beside the defect", "lowest_of_the_charges_tried_at_fermi_levels": "above 3.19 eV and below 3.98 eV", "formation_energy_in_r2scan_ev": 2.71, "correction_included_in_hse06_ev": 0.08, "bonds_of_the_added_W": "O at 1.89, O at 1.93, O at 1.95, O at 1.98, O at 2.04, O at 2.10 Å", "atoms_with_most_spin": [{"atom": "W108", "spin": 0.7}], "unpaired_electrons_tried_in_either_method": [1], "starts": {"HSE06": 2, "r²SCAN": 8}, "largest_force_ev_per_angstrom": 0.028, "relaxed_positions_of_atoms_that_moved_over_0.15_angstrom": {"O26": [4.25, 7.49, 1.51]}}, {"charge": "0", "unpaired_electrons": 2, "carriers": "on or beside the defect", "lowest_of_the_charges_tried_at_fermi_levels": "above 3.98 eV and below 4.38 eV", "formation_energy_in_r2scan_ev": 5.91, "bonds_of_the_added_W": "O at 1.94, O at 1.97, O at 2.01, O at 2.02, O at 2.16, O at 2.19 Å", "atoms_with_most_spin": [{"atom": "W108", "spin": 1.39}], "other_minima": [{"uncorrected_energy_over_this_in_hse06_ev": 0.15, "unpaired_electrons": 0}], "unpaired_electrons_tried_in_either_method": [0, 2], "starts": {"HSE06": 3, "r²SCAN": 13}, "largest_force_ev_per_angstrom": 0.033, "relaxed_positions_of_atoms_that_moved_over_0.15_angstrom": {"O9": [1.99, 8.97, 10.39], "O10": [4.18, 2.99, 9.84], "O15": [4.58, 7.27, 9.67], "O20": [2.59, 5.33, 1.59], "O26": [4.31, 7.46, 1.58], "O48": [4.3, 9.61, 10.9], "Zr84": [0.99, 6.51, 8.64]}}, {"charge": "−1", "unpaired_electrons": 1, "carriers": "on or beside the defect", "lowest_of_the_charges_tried_at_fermi_levels": "above 4.38 eV", "formation_energy_in_r2scan_ev": 9.42, "correction_included_in_hse06_ev": 0.03, "bonds_of_the_added_W": "O at 1.91, O at 1.96, O at 2.01, O at 2.03, O at 2.20 Å", "atoms_with_most_spin": [{"atom": "W108", "spin": 0.78}], "other_minima": [{"uncorrected_energy_over_this_in_hse06_ev": 0.26, "unpaired_electrons": 3}, {"uncorrected_energy_over_this_in_hse06_ev": 0.3, "unpaired_electrons": 3, "carriers": "some trapped elsewhere in the film"}, {"uncorrected_energy_over_this_in_hse06_ev": 0.3, "unpaired_electrons": 1, "carriers": "some trapped elsewhere in the film"}], "unpaired_electrons_tried_in_either_method": [1, 3], "starts": {"HSE06": 5, "r²SCAN": 11}, "largest_force_ev_per_angstrom": 0.023, "relaxed_positions_of_atoms_that_moved_over_0.15_angstrom": {"O2": [0.34, 4.58, 8.83], "O3": [2.7, 1.83, 4.01], "O7": [5.24, 0.35, 3.27], "O9": [2.23, 9.15, 10.52], "O10": [4.22, 2.67, 10.0], "O11": [0.5, 1.08, 2.33], "O13": [2.35, 1.69, 0.54], "O15": [4.56, 7.28, 9.61], "O20": [2.57, 5.32, 1.62], "O28": [11.15, 7.26, 10.7], "O32": [9.68, 5.57, 0.74], "O33": [10.02, 3.14, 2.02], "O37": [9.19, 8.93, 10.54], "O48": [4.5, 10.44, 11.15], "O52": [3.0, 10.21, 2.79], "O58": [7.23, 7.38, 9.38], "O64": [6.98, 9.96, 0.82], "O65": [9.42, 6.26, 8.89], "O67": [2.35, 6.22, 10.28], "O68": [5.86, 4.87, 8.26], "O69": [4.05, 2.93, 2.2], "O71": [7.9, 4.28, 10.26], "O72": [5.08, 4.77, 0.22], "Zr76": [5.89, 8.59, 10.5], "Zr79": [3.7, 0.86, 2.02], "Zr84": [1.04, 6.51, 8.62], "Zr86": [11.16, 9.45, 10.46], "Zr94": [1.04, 0.71, 4.3], "Zr100": [2.77, 0.19, 9.99]}}]}